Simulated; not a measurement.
{"formula": "NaGeWO5", "space_group": "C2/c", "property": "refractive index and optical absorption", "method": {"name": "r²SCAN+U by independent particles, moved to HSE06's gap, without excitons, local fields, phonons or spin–orbit coupling", "program": "dft", "known_error": "We have no test on magnets, and in our tests on 54 other crystals with direct gaps over 1.2 eV, it missed the refractive index measured below the gap by 3% on average."}, "notes": ["In a magnet one shift for all transitions is crude, and those within an ion's own shell, which colour many such crystals, are missing. If p, d or f levels of W form a band edge, spin–orbit coupling mixes them, which can brighten a weak or forbidden transition, though not one that parity forbids, and can shrink the spread between polarisations.", "Spin–orbit coupling, which is left out, may change the gap and this spectrum.", "The onsets share the error of HSE06's gap. In our one test on a magnet of a 4d or 5d metal HSE06's gap was about 2 eV wider than the measured one, and in 44 magnetic insulators of 3d metals it missed by 0.7 eV on average.", "The remaining notes are on the crystal's structure and ground state.", "The gap in r²SCAN+U may be too narrow, but a U on Mo or W can also open a gap in a crystal that is really a metal.", "The magnetic orders were compared without spin–orbit coupling, which is strong on W, and can change which is lowest.", "r²SCAN+U can choose the wrong magnetic order, or give one to a crystal that really has none.", "A U can give moments to a compound with one d electron that really has none, as it does the metal SrVO₃, and VO₂, whose ions really pair."], "caution": "Some of these results are doubtful; see the notes after them.", "values": {"refractive_index_at_long_wavelengths": 2.14, "electronic_permittivity": 4.58, "refractive_index_at_589_nm": 1.97, "refractive_index_at_589_nm_by_polarisation": {"along c": 1.52, "perpendicular to the bc plane": 2.14, "along b": 2.18}, "birefringence_at_long_wavelengths": 0.401, "birefringence_at_589_nm": 0.654, "abbe_number": null, "onset_of_direct_absorption_at_1_per_μm_eV": 1.44, "onset_above_band_gap_eV": 0.48, "onset_of_direct_absorption_at_10_per_μm_eV": 1.68, "direct_absorption_at_589_nm_per_μm": 4.2, "efficiency_of_an_ideal_solar_cell_0.5_μm_thick_by_direct_absorption_percent": 18.6}, "structure": {"cell": {"a": 6.788, "b": 8.934, "c": 7.372, "beta": 114.51}, "sites": [["Na", "4e", 0, 0.3265, 0.25], ["Ge", "4e", 0, 0.6861, 0.25], ["W", "4a", 0, 0, 0], ["O", "4e", 0, 0.0603, 0.25], ["O", "8f", 0.1009, 0.2058, 0.6089], ["O", "8f", 0.196, 0.4379, 0.9065]], "relaxed_in": "r²SCAN+U (U = 3 eV on W)", "starting_structure": "a calculated one from the Alexandria database"}, "ground_state": {"method": "r²SCAN+U", "program": "dft", "energy_above_hull_meV_per_atom": 14, "magnetic_order": "antiferromagnetic"}, "notes_on_the_results": {"notes": ["Every transition is moved down by 0.03 eV, which makes the least direct gap 1.38 eV, as in HSE06. The band gap in HSE06 is 0.96 eV, and without phonons nothing is absorbed between the two.", "The transition across r²SCAN+U's least direct gap is forbidden or nearly so: its Kane energy 2|p|²/m is under 0.01 eV. The first transition at that point whose mean Kane energy is 1 eV or more lies 2.87 eV higher.", "Some polarisation reaches 1 per μm at 1.42 eV, and each has done so by 1.58 eV. But they don't all reach it at once until 2.09 eV.", "Up to 8 eV, the mean ε₂, smoothed by 0.1 eV, has peaks of 2.9 at 1.8 eV and 4.7 at 5.1 eV.", "Light of 589 nm lies above the direct gap, so the index there is the real part of a complex one, which we haven't tested and which can change fast with the wavelength. The mean index rises by 0.0186 from 656 to 486 nm, for an Abbe number of 52.2, which doesn't count, since the crystal absorbs at or near those wavelengths.", "Sunlight (AM1.5G) offers 50.3 mA/cm² above the band gap of 0.96 eV, of which a film 500 nm thick on a mirror, with no reflection at its front, absorbs 30.5 by direct transitions. With only the radiative loss of a perfect absorber with that gap, a film's efficiency would be 18.6%. With so indirect a gap a real film also absorbs with a phonon's help, as silicon does, and could be far more efficient.", "HSE06 can hold up moments and open a false gap in a compound of a 4d or 5d metal that is really a metal, as many ruthenates and molybdates are."]}, "run_times": {"this_property": ["HSE06 single point with band energies, 2 runs (32 atoms, 3×3×3 k-mesh, bands at 8 k-points, spin-polarised): 83 s to 3.4 min each on 16 vCPUs.", "PBEsol+U single point, 2 runs (32 atoms, 8 k-points, spin-polarised): 14 to 20 s each on 4 vCPUs (Intel Xeon).", "PBEsol+U search for the lowest filling of the orbitals (32 atoms, 8 k-points, spin-polarised, light settings): 2.5 min on 4 vCPUs (Intel Xeon).", "r²SCAN+U single point with independent-particle optics (32 atoms, 120 k-points, 60-point k-mesh for the optics, 244 bands, k·p interpolation between the k-points, spin-polarised): 2.7 min on 16 vCPUs (Intel Xeon).", "r²SCAN+U single point with independent-particle optics (32 atoms, 120 k-points, 1 k-point for the optics, 61 empty bands, spin-polarised): 2.3 min on 16 vCPUs (Intel Xeon).", "Together these used 2.8 vCPU-hours."]}}